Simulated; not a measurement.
{"formula": "Pb(XeF2)3(AsF6)2", "space_group": "C2/m", "property": "refractive index and optical absorption", "method": {"name": "r²SCAN+rVV10 by independent particles, moved to HSE06's gap, without excitons, local fields, phonons or spin–orbit coupling", "program": "dft", "known_error": "In our tests on 54 crystals with direct gaps over 1.2 eV, it missed the refractive index measured below the gap by 3% on average, while Abbe numbers were about a quarter too high, and absorption near the edge was often only half the measured."}, "notes": ["Local fields would lower the index and the absorption most for light polarised perpendicular to its layers. In our tests on four layered semiconductors, that index less the one within the layers was 0.2 to 0.6 too high, so a large birefringence may be half the real one, and a small one many times too small or of the wrong sign. If p, d or f levels of Pb and Xe form a band edge, spin–orbit coupling mixes them, which can brighten a weak or forbidden transition, though not one that parity forbids, and can shrink the spread between polarisations.", "The onsets rest on HSE06's gap, which is too narrow in such halides, and leave out excitons, which lower a real edge and so take back part of that error. In our tests on five, that gap lay from 1.5 eV under the measured edge of absorption to 0.3 above it.", "In our tests on five halides of Tl or Pb, HSE06's gap with the coupling was 0.4 to 1.0 eV narrower than the measured one.", "Coordinates of k are in the reciprocal axes of the conventional cell.", "The remaining notes are on the crystal's structure and ground state.", "Without spin–orbit coupling, the gap in r²SCAN+rVV10 of a halide of Tl or Pb is typically about 10% too narrow.", "With spin–orbit coupling a gap in r²SCAN+rVV10 is usually too narrow, so it needn't be nearer the real one than the gap without."], "caution": "Some of these results are doubtful; see the notes after them.", "structure": {"cell": {"a": 12.213, "b": 12.174, "c": 10.644, "beta": 99.15}, "sites": [["Pb", "4i", 0.213, 0, 0.7176], ["As", "4e", 0.25, 0.25, 0], ["As", "4i", 0.2977, 0, 0.3944], ["Xe", "2a", 0, 0, 0], ["Xe", "2b", 0, 0.5, 0], ["Xe", "8j", 0.0562, 0.2398, 0.3353], ["F", "4i", 0.033, 0, 0.8196], ["F", "4i", 0.1787, 0, 0.4749], ["F", "4i", 0.2067, 0, 0.2527], ["F", "4i", 0.3781, 0, 0.5465], ["F", "4i", 0.4118, 0, 0.3192], ["F", "4i", 0.4145, 0, 0.8221], ["F", "8j", 0.0767, 0.1503, 0.6319], ["F", "8j", 0.1266, 0.2373, 0.0601], ["F", "8j", 0.1775, 0.3061, 0.8629], ["F", "8j", 0.1914, 0.325, 0.309], ["F", "8j", 0.2025, 0.3579, 0.5995], ["F", "8j", 0.2306, 0.1172, 0.9326]], "relaxed_in": "r²SCAN+rVV10", "starting_structure": "a measured one from the Crystallography Open Database"}, "values": {"refractive_index_at_long_wavelengths": 1.64, "electronic_permittivity": 2.68, "refractive_index_at_589_nm": 1.67, "refractive_index_at_589_nm_by_polarisation": {"at 23° from c": 1.62, "along b": 1.63, "at 13° from a": 1.75}, "birefringence_at_long_wavelengths": 0.111, "birefringence_at_589_nm": 0.121, "abbe_number": 29, "onset_of_direct_absorption_at_1_per_μm_eV": 4.41, "onset_above_band_gap_eV": 0.01, "onset_of_direct_absorption_at_10_per_μm_eV": 4.66, "direct_absorption_at_589_nm_per_μm": 0, "efficiency_of_an_ideal_solar_cell_0.5_μm_thick_by_direct_absorption_percent": 0.0}, "ground_state": {"method": "r²SCAN+rVV10", "program": "dft", "energy_above_hull_meV_per_atom": 0, "magnetic_order": "none"}, "notes_on_the_results": {"notes": ["Every transition is moved up by 1.06 eV, which makes the least direct gap 4.40 eV, as in HSE06. That is also its band gap.", "The transition across r²SCAN+rVV10's least direct gap, at the zone-boundary point k = (0, 0, 0.5), is weak: its Kane energy 2|p|²/m is 0.99 eV, as a mean over polarisations. The first transition at that point whose mean Kane energy is 1 eV or more lies 0.25 eV higher.", "Some polarisation reaches 1 per μm at 4.40 eV, and at 4.70 eV all of them do, a spread of 0.30 eV. The first polarisation lies along b and the last perpendicular to the ab plane, 90° apart.", "Up to 11 eV, the mean ε₂, smoothed by 0.1 eV, has peaks of 1.5 at 4.8 eV, 3.5 at 7.2 eV and 1.5 at 9.3 eV.", "Spin–orbit coupling, which is left out, narrows the least direct gap by 0.09 eV, and may move the onsets by as much.", "The remaining notes are on the crystal's structure and ground state.", "The ground state's band edges weren't searched for again with spin–orbit coupling, so its gap with that may be too wide."]}, "run_times": {"this_property": ["HSE06 single point with band energies (48 atoms, 8 k-points, bands at 3 k-points): 37 s on 32 vCPUs (AMD EPYC).", "r²SCAN+rVV10 single point with independent-particle optics (48 atoms, 24 k-points, 12-point k-mesh for the optics, 353 bands, k·p interpolation between the k-points): 70 s on 16 vCPUs (AMD EPYC).", "r²SCAN+rVV10 single point with independent-particle optics (48 atoms, 24 k-points, 1 k-point for the optics, 79 empty bands): 55 s on 16 vCPUs (AMD EPYC).", "Together these used 53 vCPU-minutes."]}}